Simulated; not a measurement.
{"formula": "PtPSe4", "space_group": "C2/m", "property": "orbital make-up of the electronic states", "method": {"name": "r²SCAN+rVV10, with Löwdin's projections of the states", "program": "our DFT code", "known_error": "In our tests on 61 crystals, our DFT code and VASP agreed within 0.05 eV on a centre and 1 point on a share nine times in ten, but another choice of orbitals often changes a share by 10 to 60% of itself, and typically moves a centre by 0.1 eV, or by 0.3 for an early metal's d and 0.7 for a metal's p."}, "notes": ["Our DFT code projects the states on free atoms' orbitals, made orthogonal by Löwdin's method, and our own script averages over energy, so counts and shares are approximate.", "A shell's centre is the mean energy of the middle 80% of its filled states, over all its element's atoms, and its marks are the means around their 10% and 90% points. Its count includes its share of the bonds, so a formally empty shell has one too.", "Energies are from the Fermi level, and states are counted down to −12 eV, or −17 for P 3p and Se 4p. A shell may have gaps between its marks, so its centre is a mean and needn't be a level. Weight in a distant band can pull a mark far out, and the centre too.", "Densities of states are of both spins, and are converged to about 5%, except beside narrow peaks and in dips. Those at the Fermi level are averaged over about 0.1 eV, so beside a steep edge they take in its tail.", "The rest of the states lies in shells that aren't named, such as most elements' outer s, or in no orbital, as between the atoms. Most metals' empty p shells aren't projected on, so their neighbours' counts and shares take in part of that weight.", "These states are calculated without spin–orbit coupling, which would split Pt 5d and Se 4p."], "structure": {"cell": {"a": 13.196, "b": 3.554, "c": 6.144, "beta": 116.85}, "sites": [["Pt", "2a", 0, 0, 0], ["P", "2d", 0, 0.5, 0.5], ["Se", "4i", 0.1229, 0, 0.786], ["Se", "4i", 0.3798, 0, 0.714]], "relaxed_in": "r²SCAN+rVV10", "starting_structure": "a calculated one from the Alexandria database"}, "values": {"filled_shells": {"Pt 5d": {"electrons_per_atom": 8.4, "centre_eV": -4.69, "lower_mark_eV": -6.5, "upper_mark_eV": -2.5}, "P 3p": {"electrons_per_atom": 2.9, "centre_eV": null, "lower_mark_eV": null, "upper_mark_eV": -2.7}, "Se 4p": {"electrons_per_atom": 4.2, "centre_eV": -3.78, "lower_mark_eV": -7.1, "upper_mark_eV": -1.3}}, "states_at_the_fermi_level_per_eV_per_atom": 0.43, "mean_states_per_eV_per_atom_in_ranges_from_the_fermi_level": {"−1.5 to 0 eV": 0.32, "−0.3 to 0 eV": 0.53, "0 to 0.3 eV": 0.42, "0 to 1.5 eV": 0.42}, "shares_at_the_fermi_level_percent": {"Se 4p": 66, "Pt 5d": 11, "P 3p": 2, "the rest": 22}, "states_at_the_fermi_level_per_eV_per_atom_of_its_element": {"Pt 5d": 0.29, "P 3p": 0.05, "Se 4p": 0.43}}, "ground_state": {"method": "r²SCAN+rVV10", "program": "our DFT code", "energy_above_hull_meV_per_atom": 93, "magnetic_order": "none"}, "notes_on_the_results": {"notes": ["Part of P 3p lies far down, among the s bands, which pull its lower mark down to −14.1 eV, and can pull its centre too, which comes out at −6.12 eV, so neither is given as a value.", "Within 1.5 eV of the Fermi level the density of states, per eV and atom and averaged over about 0.1 eV, is highest (0.83) at the upper end of that range. Unaveraged, it is under 0.002, as in a gap or a very light band, from about −0.88 to −0.43 eV."]}, "run_times": {"this_property": ["Our DFT code, r²SCAN+rVV10 single point with density of states (6 atoms, 700 k-points, 4,332-point k-mesh for the density of states): 24 s on 16 vCPUs (AMD EPYC)."]}}